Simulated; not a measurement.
{"formula": "GdCl3", "space_group": "P6_3/m", "property": "electric field gradients and quadrupole couplings", "method": {"name": "r²SCAN", "program": "dft", "known_error": "In our tests on 74 crystals, none a known magnet or with a U, 83 quadrupole couplings lay typically 10% from the measured ones, but small ones can be far off, and in four salts with nearly degenerate d orbitals Fe's Mössbauer splittings were mostly 1.6 to 3 times too large."}, "notes": ["The gradients are for atoms at rest. Vzz is the tensor's principal value of largest size. A coupling is the size of eQVzz/h, for the isotope's tabulated quadrupole moment Q (Stone, IAEA, INDC(NDS)-0833, 2021).", "Spin–orbit coupling is left out, which can move the gradients at and beside Gd. In our tests it moved some heavy elements' by next to nothing, and Bi's in Bi₂Se₃ by over half.", "The gradient at Gd is less sure than the known error says: in our tests on three metals, Gd's was 0.4 to 1.6 times the measured one.", "The gradients are those of the magnetic state, whose order, uneven filling of the orbitals or slight distortion can give a site a gradient or an asymmetry that the structure's symmetry forbids. Where it makes a site's atoms differ, the largest is given. An NQR line leaves out the hyperfine field of that order, which would split it.", "The remaining notes are on the crystal's structure and ground state.", "The gap of a halide in r²SCAN is typically 25 to 35% too narrow, by our tests.", "r²SCAN can choose the wrong magnetic order, or give one to a crystal that really has none."], "caution": "The crystal's structure or ground state is in some doubt; see the notes after the results.", "values": {"sites": {"Gd": {"Vzz_1e21_V_per_m2": -7.02, "asymmetry": 0.0, "isotope": "155Gd", "quadrupole_coupling_size_MHz": 216, "highest_NQR_line_MHz": 108}, "Cl": {"Vzz_1e21_V_per_m2": -5.4, "asymmetry": 0.4, "Vzz_axis": "at right angles to c", "isotope": "35Cl", "quadrupole_coupling_size_MHz": 10.7, "highest_NQR_line_MHz": 5.48}}}, "structure": {"cell": {"a": 7.447, "c": 4.09}, "sites": [["Gd", "2c", "1/3", "2/3", 0.25], ["Cl", "6h", 0.392, 0.0893, 0.25]], "relaxed_in": "r²SCAN", "starting_structure": "a measured one from the Crystallography Open Database"}, "ground_state": {"method": "r²SCAN", "program": "dft", "energy_above_hull_meV_per_atom": 0, "magnetic_order": "ferromagnetic", "kind_of_order_is_decided_in_this_method": false}, "notes_on_the_results": {"notes": ["By Löwdin's projections, Cl's p orbital along the axis of Vzz holds 1.87 electrons, and the two across it 1.78 each on average. These counts move charge from anions to cations, so they compare only between sites with like neighbours, and to about 0.03 electron. In our tests an imbalance of under 0.2 electron followed the gradient poorly.", "The remaining notes are on the crystal's structure and ground state.", "The magnetic order is undecided, since the lowest states are too close to rank with confidence.", "The gap depends on the order: in r²SCAN and on the same k-points, another state, with opposed spins and no net moment, has a gap that is 0.06 eV wider."]}, "run_times": {"this_property": ["r²SCAN single point with electric field gradients (8 atoms, 250 k-points, spin-polarised): 36 s on 4 vCPUs (AMD EPYC).", "r²SCAN single point (8 atoms, 250 k-points, spin-polarised): 41 s on 4 vCPUs (AMD EPYC).", "Together these used 5.1 vCPU-minutes."]}}